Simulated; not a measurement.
{"formula": "Ra2AcRuO6", "space_group": "C2/m", "property": "refractive index and optical absorption", "method": {"name": "r²SCAN by independent particles, moved to HSE06's gap, without excitons, local fields, phonons or spin–orbit coupling", "program": "dft", "known_error": "We have no test on magnets, and in our tests on 54 other crystals with direct gaps over 1.2 eV, it missed the refractive index measured below the gap by 3% on average."}, "notes": ["In a magnet one shift for all transitions is crude, and those within an ion's own shell, which colour many such crystals, are missing.", "Spin–orbit coupling, which is left out, may change the gap and this spectrum.", "The onsets share the error of HSE06's gap. In our one test on a magnet of a 4d or 5d metal HSE06's gap was about 2 eV wider than the measured one, and in 44 magnetic insulators of 3d metals it missed by 0.7 eV on average.", "The remaining notes are on the crystal's structure and ground state.", "Nearly all the compounds of Ra from which the hull is built are copies of like elements' compounds, so a missing competing phase is likelier than usual.", "The magnetic orders were compared without spin–orbit coupling, which is strong on Ru, and can change which is lowest.", "r²SCAN can choose the wrong magnetic order, or give one to a crystal that really has none."], "caution": "The crystal's structure or ground state is in some doubt; see the notes after the results.", "values": {"refractive_index_at_long_wavelengths": 2.22, "electronic_permittivity": 4.92, "refractive_index_at_589_nm": 2.33, "refractive_index_at_589_nm_by_polarisation": {"along b": 2.32, "along c": 2.32, "perpendicular to the bc plane": 2.35}, "birefringence_at_long_wavelengths": 0.02, "birefringence_at_589_nm": 0.038, "abbe_number": null, "onset_of_direct_absorption_at_1_per_μm_eV": 3.02, "onset_above_band_gap_eV": 0.51, "onset_of_direct_absorption_at_10_per_μm_eV": 3.11, "direct_absorption_at_589_nm_per_μm": 0, "efficiency_of_an_ideal_solar_cell_0.5_μm_thick_by_direct_absorption_percent": 4.5}, "structure": {"cell": {"a": 10.72, "b": 6.178, "c": 6.223, "beta": 125.29}, "sites": [["Ra", "4i", 0.2487, 0, 0.7474], ["Ac", "2a", 0, 0, 0], ["Ru", "2d", 0, 0.5, 0.5], ["O", "4i", 0.2769, 0, 0.2424], ["O", "8j", 0.018, 0.2753, 0.2958]], "relaxed_in": "r²SCAN", "starting_structure": "a guess, made by putting other elements into another crystal's structure, with its cell estimated from like compounds, by learned potentials and a fit to DFT's volumes"}, "ground_state": {"method": "r²SCAN", "program": "dft", "energy_above_hull_meV_per_atom": 0, "magnetic_order": "antiferromagnetic"}, "notes_on_the_results": {"notes": ["Every transition is moved up by 1.25 eV, which makes the least direct gap 2.59 eV, as in HSE06. The band gap in HSE06 is 2.50 eV, and without phonons nothing is absorbed between the two.", "The transition across r²SCAN's least direct gap is weak: its Kane energy 2|p|²/m is 0.02 eV, as a mean over polarisations. That is summed over the 2 transitions within about 0.03 eV of the lowest. The first transition at that point whose mean Kane energy is 1 eV or more lies 1.73 eV higher.", "Direct absorption that is under 1 per μm, but can still matter in a thick piece, begins at the least direct gap of 2.59 eV.", "The polarisations' onsets lie close together: their spread, from where one reaches 1 per μm to where all do, is 0.04 eV.", "Up to 10 eV, the mean ε₂, smoothed by 0.1 eV, has peaks of 3.2 at 3.2 eV, 5.4 at 4.5 eV, 5.1 at 6.6 eV and 6.6 at 8.4 eV.", "The mean index rises by 0.1194 from 656 to 486 nm, for an Abbe number of 11.2, which doesn't count, since the crystal absorbs at or near those wavelengths.", "Sunlight (AM1.5G) offers 6.2 mA/cm² above the band gap of 2.50 eV, of which a film 500 nm thick on a mirror, with no reflection at its front, absorbs 2.3 by direct transitions. With only the radiative loss of a perfect absorber with that gap, a film's efficiency would be 4.5%.", "The remaining notes are on the crystal's structure and ground state.", "Without a U, the gap in r²SCAN of a compound with moments on an open d shell can be several times too narrow."]}, "run_times": {"this_property": ["HSE06 single point with band energies (20 atoms, 12 k-points, bands at 9 k-points, spin-polarised): 25 s on 32 vCPUs (AMD EPYC).", "r²SCAN single point with independent-particle optics, 2 runs (20 atoms, 120 k-points, spin-polarised): 37 s (1 k-point for the optics, 81 empty bands) and 21 min (122 empty bands, k·p interpolation between the k-points) on 16 vCPUs (Intel Xeon).", "Together these used 6.0 vCPU-hours."]}}